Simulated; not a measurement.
{"series": "Re through sheets with a Stone–Wales defect", "what_changes": "the sheet", "about": "These values are gathered from the members' own records, and the series may have further members that aren't given here. A pair of members is compared in the methods that have both. The methods disagree on it if two put it in opposite orders, each by more than any stated margin, and it's otherwise too close to tell if one is within that margin. Signs are counted likewise. A percentage is null where the mean size is within the margin. Agreement between methods doesn't show that they're right.", "quantities": [{"quantity": "the barrier for one neutral atom to pass through, from where it lands on the upper face (0 where it falls into the opening; a low one can hide a deep trap, as it leaves out the energy to get away), in eV", "methods_and_checks": ["Plane-wave PAW DFT in our DFT code, on a neutral, free-standing sheet. r²SCAN+rVV10 (in TaS₂ and NbS₂, rev-vdW-DF2) relaxed the minima and paths, which the learned potential PET-MAD-S 1.6 proposed, and the other functionals are single points at its structures. The barriers are unchecked, as we found no measured one for a metal's passage through a known opening. Against related measurements, mostly on supported sheets or bulk crystals, r²SCAN+rVV10 missed two of our marks. Taking a top under the free atom's energy plus 0.3 eV as passable, it gave 4 of 5 reported outcomes (3 of them inferred with DFT's help), but not the only one that was blocked, Au at bilayer silica. For K on graphene it gave a binding 46% (0.46 eV) stronger, and a height just over 7% lower, than those on graphite, against marks of 25% and 7%. It met our marks on 6 bond lengths in graphene's holes (1.2% off on average; 4 are EXAFS fits of N-doped carbon powders) and on adatoms' sites and magnetism (5 of 6 right, but not Co's site). The search can miss a lower path or minimum. A second one, with other random starts and twice the effort, moved 5 of 58 random cases' barriers by over 0.1 eV: one down by 0.4 eV (53%), and four up by 8 to 14%. Another learned potential led DFT to a barrier over 0.1 eV lower in 2 of 27 (by 4 to 5%), and to such a deeper minimum in 1 of 28 (by 7% of its binding). Cells about twice as large moved 10 barriers by 0.05 eV on average (1.5% of their mean, but 45% of the smallest), and their binding energies by up to 7%, though the cases that depend most on the k-mesh weren't among them. In 4 cases VASP, on the same structures, differed by up to 0.02 eV in the barrier (at most 8%) and up to 0.13 eV in the binding energy (29% of that one)."], "members": [{"member": "graphene", "r²SCAN+rVV10": 3.34, "HSE06+rVV10": 3.25, "rev-vdW-DF2": 3.09, "RPBE": 3.21}, {"member": "monolayer h-BN", "r²SCAN+rVV10": 2.97, "HSE06+rVV10": 3.11, "rev-vdW-DF2": 2.84, "RPBE": 2.83}], "agreement": {"margin": 0.1, "all methods": {"on_each_member's_sign": {"agree": 2, "disagree": 0}, "on_each_pair's_order": {"agree": 1, "disagree": 0}}, "HSE06+rVV10 against r²SCAN+rVV10": {"on_each_member's_sign": {"agree": 2, "disagree": 0}, "on_each_pair's_order": {"agree": 1, "disagree": 0}, "mean_difference": 0.025, "mean_absolute_difference_as_percent_of_the_mean_size": 3.6, "mean_absolute_difference_in_changes_between_members_as_percent_of_their_mean_size": 62.2}, "rev-vdW-DF2 against r²SCAN+rVV10": {"on_each_member's_sign": {"agree": 2, "disagree": 0}, "on_each_pair's_order": {"agree": 1, "disagree": 0}, "mean_difference": -0.19, "mean_absolute_difference_as_percent_of_the_mean_size": 6.0, "mean_absolute_difference_in_changes_between_members_as_percent_of_their_mean_size": 32.4}, "RPBE against r²SCAN+rVV10": {"on_each_member's_sign": {"agree": 2, "disagree": 0}, "on_each_pair's_order": {"agree": 1, "disagree": 0}, "mean_difference": -0.135, "mean_absolute_difference_as_percent_of_the_mean_size": 4.3, "mean_absolute_difference_in_changes_between_members_as_percent_of_their_mean_size": 2.7}}}, {"quantity": "the atom's binding energy in the deepest minimum that was found at the opening with the sheet's atoms in their places, from the free atom (positive where it binds), in eV", "methods_and_checks": ["Plane-wave PAW DFT in our DFT code, on a neutral, free-standing sheet. r²SCAN+rVV10 (in TaS₂ and NbS₂, rev-vdW-DF2) relaxed the minima and paths, which the learned potential PET-MAD-S 1.6 proposed, and the other functionals are single points at its structures. The barriers are unchecked, as we found no measured one for a metal's passage through a known opening. Against related measurements, mostly on supported sheets or bulk crystals, r²SCAN+rVV10 missed two of our marks. Taking a top under the free atom's energy plus 0.3 eV as passable, it gave 4 of 5 reported outcomes (3 of them inferred with DFT's help), but not the only one that was blocked, Au at bilayer silica. For K on graphene it gave a binding 46% (0.46 eV) stronger, and a height just over 7% lower, than those on graphite, against marks of 25% and 7%. It met our marks on 6 bond lengths in graphene's holes (1.2% off on average; 4 are EXAFS fits of N-doped carbon powders) and on adatoms' sites and magnetism (5 of 6 right, but not Co's site). The search can miss a lower path or minimum. A second one, with other random starts and twice the effort, moved 5 of 58 random cases' barriers by over 0.1 eV: one down by 0.4 eV (53%), and four up by 8 to 14%. Another learned potential led DFT to a barrier over 0.1 eV lower in 2 of 27 (by 4 to 5%), and to such a deeper minimum in 1 of 28 (by 7% of its binding). Cells about twice as large moved 10 barriers by 0.05 eV on average (1.5% of their mean, but 45% of the smallest), and their binding energies by up to 7%, though the cases that depend most on the k-mesh weren't among them. In 4 cases VASP, on the same structures, differed by up to 0.02 eV in the barrier (at most 8%) and up to 0.13 eV in the binding energy (29% of that one)."], "members": [{"member": "graphene", "note": "In its deepest minimum the guest has opened a bond of the sheet, and pushed one C 1.8 Å from its site. That minimum still counts, as each atom keeps at least half of its bonds.", "r²SCAN+rVV10": 2.88, "HSE06+rVV10": 2.3, "rev-vdW-DF2": 3.01, "RPBE": 2.12}, {"member": "monolayer h-BN", "note": "In r²SCAN+rVV10 a minimum away from the opening lies 4.38 eV deeper. In its deepest minimum the guest has opened a bond of the sheet, and pushed one N 1.9 Å from its site. That minimum still counts, as each atom keeps at least half of its bonds.", "r²SCAN+rVV10": 2.77, "HSE06+rVV10": 2.35, "rev-vdW-DF2": 2.88, "RPBE": 2.03}], "agreement": {"margin": 0.1, "all methods": {"on_each_member's_sign": {"agree": 2, "disagree": 0}, "on_each_pair's_order": {"agree": 0, "disagree": 0, "too_close_to_tell": 1}}, "HSE06+rVV10 against r²SCAN+rVV10": {"on_each_member's_sign": {"agree": 2, "disagree": 0}, "on_each_pair's_order": {"agree": 0, "disagree": 0, "too_close_to_tell": 1}, "mean_difference": -0.5, "mean_absolute_difference_as_percent_of_the_mean_size": 17.7, "mean_absolute_difference_in_changes_between_members_as_percent_of_their_mean_size": 145.5}, "rev-vdW-DF2 against r²SCAN+rVV10": {"on_each_member's_sign": {"agree": 2, "disagree": 0}, "on_each_pair's_order": {"agree": 1, "disagree": 0}, "mean_difference": 0.12, "mean_absolute_difference_as_percent_of_the_mean_size": 4.2, "mean_absolute_difference_in_changes_between_members_as_percent_of_their_mean_size": 18.2}, "RPBE against r²SCAN+rVV10": {"on_each_member's_sign": {"agree": 2, "disagree": 0}, "on_each_pair's_order": {"agree": 0, "disagree": 0, "too_close_to_tell": 1}, "mean_difference": -0.75, "mean_absolute_difference_as_percent_of_the_mean_size": 26.5, "mean_absolute_difference_in_changes_between_members_as_percent_of_their_mean_size": 18.2}}}]}